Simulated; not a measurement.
{"formula": "RbRhF4", "space_group": "C2/c", "property": "relaxed structure and formation energy", "method": {"name": "r²SCAN", "program": "dft", "known_error": "On oxides and halides in our tests, it missed measured formation enthalpies by 0.07 eV per atom and volumes by 1% on average. Its competing phases and elements may have used any of our builds. Put on one zero, their energies agreed within 0.13 meV per atom in nine of ten, but about one magnetic run in fifty ended in another state."}, "notes": ["A learned potential took the relaxation's first steps, and DFT finished it. No distortion of lower symmetry was looked for, except any that an order of spins or orbitals brings, so the crystal may be unstable against one.", "The hull is built from a list of measured and predicted phases of these elements, in the same method. Most of those were relaxed by a learned potential and then loosely by DFT, which in a few left the potential's cell as it was.", "In our tests the cohesive energies of 22 transition metals missed by 0.4 eV per atom on average, and a compound carries its elements' errors in proportion.", "A label such as F1 counts that element's sites, in the structure's order.", "The formation energy is relative to bcc Rb, fcc Rh and F₂ molecules.", "Our list of phases has no other structure of this formula, so none was compared.", "In our tests on compounds of Rh, Ir, Pd, Pt or Au with oxygen or a halogen, the gap in r²SCAN was typically 30 to 50% narrower than HSE06's, which may itself be too wide."], "values": {"formation_energy_eV_per_atom": -2.271, "energy_above_hull_meV_per_atom": 1, "cohesive_energy_eV_per_atom": 3.89, "band_gap_eV": 1.27, "gap_is_direct": false, "least_direct_gap_eV": 1.29, "density_g_per_cm3": 4.87, "volume_Å3_per_atom": 15.02, "magnetic_order": "none", "dimensions_of_bonding": 3, "is_polar": false, "nearest_neighbours_Å": {"Rh–F": 1.97, "Rb–F": 2.76}, "neighbours": {"Rb": "10 F at 2.76 to 3.15 Å [2 more F at 3.76 Å]", "Rh": "6 F (2 at 1.97, 2 at 1.99 and 2 at 2.00 Å) [RhF₆ octahedron, angles 83 to 97°]", "F1": "1 Rh at 1.97 Å and 4 Rb at 2.76 to 3.15 Å", "F2": "2 Rh at 1.99 and 2.00 Å (136° apart) and 1 Rb at 3.05 Å"}, "shortest_distances_of_other_pairs_Å": {"Rb–Rb": 3.57, "Rh–Rh": 3.7}, "lowest_mixture_of_other_formulas": [{"formula": "Rb2RhF5", "space_group": "P2_12_12_1", "share_of_atoms": 0.667, "formation_energy_eV_per_atom": -2.502, "structure_is_by_analogy": true}, {"formula": "RhF3", "space_group": "R-3c", "share_of_atoms": 0.333, "formation_energy_eV_per_atom": -1.811, "structure_is_from": "the Materials Project"}], "energy_above_that_mixture_meV_per_atom": 1}, "structure": {"cell": {"a": 13.975, "b": 5.249, "c": 5.223, "beta": 109.83}, "sites": [["Rb", "4e", 0, 0.2315, 0.25], ["Rh", "4c", 0.25, 0.25, 0], ["F", "8f", 0.103, 0.3108, 0.8365], ["F", "8f", 0.2158, 0.0797, 0.2986]], "relaxed_in": "r²SCAN", "before_relaxation": {"source": "a calculated one from the Alexandria database", "space_group": "C2/c", "cell": {"a": 14.272, "b": 5.352, "c": 5.342, "beta": 110.14}, "sites": [["Rb", "4e", 0, 0.2369, 0.25], ["Rh", "4c", 0.25, 0.25, 0], ["F", "8f", 0.103, 0.3072, 0.8369], ["F", "8f", 0.217, 0.0777, 0.2967]]}}, "notes_on_the_results": {"notes": ["Through its 6 F, Rh shares corners with 4 Rh (Rh–F–Rh 136°). That count leaves out Rb.", "The relaxed crystal is itself among the listed phases, one from Alexandria.", "No moments survive from a start with parallel spins.", "The band gap is indirect, from Γ to the zone-boundary point k = (1, 0, 0). The least direct gap lies at the zone-boundary point k = (1, 0, 0). Here k is in the reciprocal axes of the conventional cell."]}, "run_times": {"relaxation_and_ground_state": ["The learned potential PET-MAD, first guess at the structure, which DFT may not use (12 atoms): 9 s on 4 vCPUs (Intel Xeon).", "r²SCAN single point, 2 runs (12 atoms): 13 s (60 k-points, spin-polarised) and 21 s (200 k-points) on 4 vCPUs (Intel Xeon).", "r²SCAN relaxation (12 atoms, 60 k-points, 5 steps): 21 s on 4 vCPUs (Intel Xeon).", "r²SCAN single point with band energies, 2 runs (12 atoms, 60 k-points): 18 s (bands at 33 k-points) and 29 s (bands at 86 k-points) on 4 vCPUs (Intel Xeon).", "Together these used 7.4 vCPU-minutes."]}}